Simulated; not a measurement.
{"formula": "ReSi", "space_group": "P2_13", "property": "relaxed structure and ground state", "method": {"name": "rev-vdW-DF2", "program": "VASP 6.6.1", "in_general": "The crystal is relaxed with density functional theory in VASP, a plane-wave PAW code, using rev-vdW-DF2, a nonlocal van der Waals functional, with spin. DFT starts from a learned potential's guess (PET-MAD or PET-OMat) where that lies near the starting structure, and from the starting structure too where the guess goes far. A few collinear magnetic orders are tried wherever a moment survives, and the relaxation keeps the starting symmetry unless such an order lowers it. All this is at 0 K, for perfectly ordered crystals, without zero-point energy, spin–orbit coupling or a Hubbard U. VASP gives the energies, forces and stresses, and our own optimiser moves the atoms and the cell, with the stress corrected for the finite cutoff."}, "structure": {"cell": {"a": 4.788}, "sites": [["Re", "4a", 0.1158, 0.1158, 0.1158], ["Si", "4a", 0.4056, 0.4056, 0.4056]], "relaxed_in": "rev-vdW-DF2", "starting_structure": "a measured one from the Crystallography Open Database", "before_relaxation": {"space_group": "P2_13", "cell": {"a": 4.775}, "sites": [["Re", "4a", 0.11, 0.11, 0.11], ["Si", "4a", 0.41, 0.41, 0.41]]}}, "values": {"volume_Å3_per_atom": 13.72, "density_g_per_cm3": 12.97, "formation_energy_eV_per_atom": -0.257, "band_gap_eV": 0.0, "magnetic_order": "none"}, "measured": ["Measured at an unlisted temperature: a = 4.775 Å (McNees and Searcy, Journal of the American Chemical Society 77, 5290, 1955; COD 4124670). The relaxed volume is 0.8% larger. In the measured cell, the relaxed fractional coordinates put every atom within 0.05 Å of its measured place."], "notes_on_the_results": {"notes": ["Relaxed ReSi: space group P2_13, 8 atoms in the primitive cell, 13.72 Å³ per atom, 12.97 g/cm³", "Neighbours: Re has 7 Si (1 at 2.40, 3 at 2.50 and 3 at 2.69 Å) and 6 Re at 2.93 Å. Si has 7 Re (1 at 2.40, 3 at 2.50 and 3 at 2.69 Å). The shortest Si–Si distance is 2.96 Å.", "Formation energy: −0.257 eV per atom, from hcp Re (space group P6_3/mmc) and Si (space group Fd-3m).", "Magnetism: no moments. No lower state came from starting with parallel spins.", "Band gap (rev-vdW-DF2): none, so it is a metal. The density of states at the Fermi level, averaged over about 0.1 eV, is 0.67 per eV per atom."]}, "run_times": {"this_calculation": ["VASP, rev-vdW-DF2 single point, 4 runs (8 atoms): from 18 s (54 k-points, spin-polarised, light settings) to 42 s (250 k-points, spin-polarised, light settings) on 16 vCPUs (AMD EPYC), summing to 1.9 min.", "The learned potential PET-OMat, finite-difference Hessian to precondition DFT's relaxation (8 atoms): 10 s on 4 vCPUs (Intel Xeon).", "VASP, rev-vdW-DF2 relaxation (8 atoms, 250 k-points, 3 steps): 2.0 min on 16 vCPUs (AMD EPYC).", "VASP, rev-vdW-DF2 single point with band energies (8 atoms, 432 k-points, bands at 69 k-points): 2.2 min on 16 vCPUs (AMD EPYC).", "Together these used 99 vCPU-minutes."]}}